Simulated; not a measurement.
{"formula": "Li8Ta2O9", "space_group": "P-1", "property": "point defect", "of": {"defect": "interstitial O"}, "method": {"name": "HSE06 supercell at one k-point, with the atoms held where r²SCAN left them after a search in PBEsol, and corrected for its size", "program": "VASP 6.6.1, with our DFT code for the band gap and the permittivities, and pydefect 0.10.1 for the correction", "known_error": "This sort of defect wasn't checked systematically, but donors' levels deeper than 0.1 eV were 0.3 eV from measured ones on average, and anion vacancies' 0.5 eV."}, "notes": ["Charges from +2 to −2 were calculated, in a supercell of 152 atoms whose images lie 8.8 Å apart. There, at one mean-value k-point, away from Γ, VASP relaxed 18 defect structures with PBEsol, and then, with r²SCAN, the best at each charge that the defect held. A relaxation stops, often at its first step in the second functional, once it is predicted to gain under 4 meV more in the first or 8 meV in the second, and that gain is counted. One that runs out of steps may have up to 50 meV left. The size correction (after Kumagai and Oba) uses a static permittivity of 15.5 to 18.0 by axis.", "Each charge's spin was chosen at a k-point that splits degenerate levels, and in PBEsol unless another came close there, so a higher one may be the true one. Only its likeliest places were calculated, so a lower one may have been missed. Only the nearest neighbours are listed, so longer bonds may be left out.", "The remaining notes are on the crystal's structure and ground state.", "In a wide-gap oxide of Ti, V, Nb, Ta, Mo or W, the gap in r²SCAN is typically 0 to 15% below the measured edge of absorption, by our tests."], "caution": "Some of these results are doubtful; see the notes after them.", "values": {"host_band_gap_eV": 5.57, "stable_charges": [2, 1, 0, -1, -2], "transition_levels": [{"charges": "+2/+1", "above_valence_band_eV": 0.86, "below_conduction_band_eV": 4.7}, {"charges": "+1/0", "above_valence_band_eV": 1.44, "below_conduction_band_eV": 4.12}, {"charges": "0/-1", "above_valence_band_eV": 1.77, "below_conduction_band_eV": 3.79}, {"charges": "-1/-2", "above_valence_band_eV": 2.48, "below_conduction_band_eV": 3.08}]}, "structure": {"cell": {"a": 5.846, "b": 8.753, "c": 15.172, "alpha": 87.21, "beta": 79.21, "gamma": 70.63}, "sites": [["Li", "2i", 0.0259, 0.1259, 0.0415], ["Li", "2i", 0.0695, 0.6217, 0.4637], ["Li", "2i", 0.0909, 0.878, 0.7354], ["Li", "2i", 0.0976, 0.4095, 0.1404], ["Li", "2i", 0.1726, 0.6242, 0.237], ["Li", "2i", 0.1753, 0.8704, 0.5369], ["Li", "2i", 0.2061, 0.3729, 0.9603], ["Li", "2i", 0.242, 0.9095, 0.3479], ["Li", "2i", 0.287, 0.6269, 0.0493], ["Li", "2i", 0.2897, 0.3757, 0.764], ["Li", "2i", 0.3292, 0.1295, 0.4459], ["Li", "2i", 0.3716, 0.8388, 0.1587], ["Li", "2i", 0.4188, 0.379, 0.5219], ["Li", "2i", 0.4405, 0.877, 0.9794], ["Li", "2i", 0.4481, 0.1237, 0.2623], ["Li", "2i", 0.4727, 0.6602, 0.6468], ["Ta", "2i", 0.0077, 0.375, 0.3487], ["Ta", "2i", 0.1403, 0.1231, 0.8558], ["Ta", "2i", 0.2427, 0.129, 0.6391], ["Ta", "2i", 0.391, 0.6254, 0.8543], ["O", "2i", 0.0223, 0.355, 0.857], ["O", "2i", 0.0361, 0.1384, 0.5549], ["O", "2i", 0.0408, 0.874, 0.2524], ["O", "2i", 0.1021, 0.3766, 0.6591], ["O", "2i", 0.1005, 0.6351, 0.9401], ["O", "2i", 0.1304, 0.1434, 0.3433], ["O", "2i", 0.1459, 0.8889, 0.0632], ["O", "2i", 0.194, 0.6238, 0.7496], ["O", "2i", 0.205, 0.3852, 0.4359], ["O", "2i", 0.2641, 0.8733, 0.8414], ["O", "2i", 0.277, 0.6128, 0.5605], ["O", "2i", 0.3088, 0.3724, 0.247], ["O", "2i", 0.3413, 0.1117, 0.9426], ["O", "2i", 0.3591, 0.8968, 0.6425], ["O", "2i", 0.4217, 0.1255, 0.7501], ["O", "2i", 0.4231, 0.3627, 0.0569], ["O", "2i", 0.4753, 0.8556, 0.441], ["O", "2i", 0.4886, 0.6056, 0.1559]], "relaxed_in": "r²SCAN", "starting_structure": "a guess, made by putting other elements into another crystal's structure, and relaxing or resizing it with learned potentials"}, "ground_state": {"method": "r²SCAN", "program": "our DFT code", "energy_above_hull_meV_per_atom": 0, "magnetic_order": "none"}, "notes_on_the_results": {"notes": ["VASP then ran HSE06 on five of the defect's structures and on the perfect cell, with the atoms held. Those are the states that were stable in r²SCAN or might become so, and the hybrid hasn't tested any other charge. The valence-band top is the perfect cell's highest level, moved by r²SCAN's step from its k-point to the true top, and the gap of 5.6 eV is HSE06's by our DFT code. These values leave out spin–orbit coupling, which narrows the ground state's gap by 0.03 eV.", "As the Fermi level rises through the gap, the defect's charge goes from +2 to +1, then 0, then −1, then −2. (+2/+1) lies 0.86 eV above the valence-band top and 4.70 eV below the conduction-band bottom. (+1/0) lies 1.44 eV above the valence-band top and 4.12 eV below the conduction-band bottom. (0/−1) lies 1.77 eV above the valence-band top and 3.79 eV below the conduction-band bottom. (−1/−2) lies 2.48 eV above the valence-band top and 3.08 eV below the conduction-band bottom.", "Counting from the valence-band top, the study from r²SCAN's energies, in the same gap, has (+2/+1) at 0.75 eV; (+1/0) at 1.45 eV; (0/−1) at 1.58 eV; (−1/−2) at 2.56 eV.", "At a charge of −2, it has 6 Li at 1.85 to 1.89 Å. At a charge of −1, with one unpaired electron and 87% of the atoms' spin on one O, it has 6 Li at 1.97 to 2.14 Å. At a charge of 0, it has 1 O at 1.54 Å and 2 Li at 1.83 to 1.87 Å. At a charge of +1, with one unpaired electron and 63% of the atoms' spin on one O, it has 1 O at 1.39 Å. At a charge of +2, it has 2 O at 1.49 to 1.52 Å.", "At a charge of +2, HSE06 leaves a force of 1.3 eV/Å, net of any in the perfect cell, on an atom, so that state might gain up to some tenths of an eV by relaxing.", "In the study in r²SCAN, the last hole at a charge of +2 is bound hardly more deeply, if at all, than one that traps itself in the perfect crystal, which gains 0.93 eV with its self-interaction avoided. So it may belong or pass to the host, and that charge may not be stable. In such a compound of Ta, HSE06's gap may be too wide as well as too narrow, and the levels' depths err with it."]}, "run_times": {"this_property": ["Our DFT code, r²SCAN single point (76 atoms, 16 k-points): 16 s on 16 vCPUs (AMD EPYC).", "Our DFT code, HSE06 single point with band energies (76 atoms, 12 k-points, bands at 6 k-points): 6.6 min on 32 vCPUs (AMD EPYC).", "Our DFT code, r²SCAN single point with band energies (76 atoms, 30 k-points, bands at 4 k-points): 20 s on 16 vCPUs (AMD EPYC).", "Our DFT code, r²SCAN DFPT Γ-point phonons, permittivity and Born charges with their ground state (76 atoms, 16 k-points, further k-points of its own for the field's response): 7.3 min on 16 vCPUs (AMD EPYC).", "pydefect, finite-size charge corrections, 19 runs: 2 to 4 s each on 4 vCPUs (AMD EPYC), summing to 61 s.", "Its runs, timed or not, include those on the perfect crystal, and the semilocal search for the defect's structures."]}}